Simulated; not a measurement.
{"material": "amorphous Si₈₁La₁₀B₉ oxynitride with 77% N", "nominal_atomic_percent": {"B": 3.79, "La": 4.21, "N": 44.59, "O": 13.32, "Si": 34.1}, "how_its_cells_were_made": "The learned potential PET-MAD-S 1.6 cooled 6 melts of about 101 atoms (starting temperature 4000 to 4300 K) at 110 to 120 K/ps, with its pressure corrected to DFT's, to 45% of their starting temperature, and then to 300 K in a few ps. VASP, in r²SCAN+rVV10 without spin, then relaxed each glass's atoms and volume at 0 K. Springs kept the hot anions from pairing. So fast a quench leaves more disorder than a real glass has, and the composition may really crystallise or unmix.", "caution": "Some of these results are doubtful; see the notes after them.", "cell": "Number 2 of 6. One cell's values scatter about the glass's.", "atoms_in_the_cell": {"B": 4, "La": 4, "N": 44, "O": 14, "Si": 34}, "structure": {"method": "A learned potential's quench, last relaxed in r²SCAN+rVV10 by our DFT code.", "cubic_cell_side_angstrom": 10.697, "positions_angstrom": {"B": [[3.99, 2.44, 10.32], [8.1, 10.31, 8.17], [1.18, 1.97, 7.11], [8.35, 3.17, 1.08]], "La": [[1.71, 2.18, 1.66], [7.44, 2.1, 9.17], [4.94, 8.55, 0.68], [10.12, 7.69, 2.31]], "N": [[1.29, 10.0, 1.61], [0.82, 6.57, 5.72], [3.42, 1.67, 4.96], [5.45, 2.17, 3.15], [3.59, 5.91, 0.66], [9.15, 0.35, 8.61], [3.89, 7.64, 5.0], [9.26, 7.49, 0.07], [1.51, 3.75, 4.55], [2.42, 2.8, 7.09], [1.87, 10.11, 4.64], [1.18, 1.12, 8.28], [9.64, 10.29, 4.93], [3.2, 9.43, 9.96], [9.04, 3.36, 10.6], [9.09, 5.15, 6.6], [7.77, 0.9, 3.44], [4.67, 10.29, 4.64], [9.0, 9.65, 2.43], [7.98, 5.8, 9.03], [3.29, 10.68, 7.26], [2.51, 7.98, 7.51], [3.8, 3.07, 0.78], [0.12, 9.36, 6.86], [0.47, 9.39, 9.64], [5.13, 7.11, 2.88], [7.8, 6.2, 3.24], [10.49, 7.07, 8.26], [4.15, 1.71, 9.24], [7.93, 9.2, 7.22], [6.73, 8.76, 4.05], [7.16, 4.06, 4.63], [3.47, 8.72, 2.74], [5.65, 4.51, 10.01], [0.48, 1.54, 5.94], [5.67, 4.59, 2.21], [1.24, 7.48, 0.34], [6.12, 10.43, 1.83], [4.46, 4.19, 5.01], [4.9, 8.55, 7.62], [6.42, 4.4, 7.19], [8.92, 7.62, 5.26], [10.11, 5.52, 3.92], [2.01, 6.21, 2.97]], "O": [[10.6, 1.5, 3.36], [6.33, 6.52, 5.58], [8.7, 3.77, 2.26], [6.74, 8.08, 9.48], [6.73, 10.49, 8.68], [0.89, 2.57, 10.44], [3.31, 0.61, 2.56], [7.25, 2.26, 1.04], [8.23, 2.57, 7.11], [0.78, 4.87, 0.8], [4.27, 5.9, 7.05], [6.77, 6.74, 0.81], [9.4, 3.31, 4.71], [10.56, 4.57, 8.89]], "Si": [[5.66, 3.75, 3.74], [6.48, 5.02, 8.75], [1.72, 9.23, 0.13], [5.4, 5.21, 6.08], [3.46, 7.1, 3.36], [6.37, 6.12, 2.3], [4.41, 1.03, 3.74], [1.11, 5.45, 4.26], [3.91, 7.44, 6.67], [3.01, 3.2, 5.47], [9.52, 5.61, 8.2], [10.63, 7.77, 9.85], [7.78, 7.02, 10.23], [6.65, 1.34, 2.25], [0.92, 7.69, 7.07], [2.93, 1.46, 8.14], [3.29, 0.04, 5.57], [9.84, 6.21, 5.49], [7.38, 7.26, 4.54], [10.63, 3.85, 10.35], [6.45, 8.94, 8.09], [4.95, 8.71, 4.0], [4.64, 4.57, 0.71], [0.04, 10.55, 8.49], [9.15, 9.1, 6.05], [0.49, 10.54, 5.54], [8.61, 4.53, 3.66], [0.13, 2.6, 4.67], [2.35, 9.96, 2.9], [1.98, 6.04, 1.01], [7.36, 9.89, 2.9], [9.34, 0.33, 3.42], [7.88, 3.86, 6.25], [3.4, 9.27, 8.29]]}}, "density": {"method": "The volume that VASP's r²SCAN+rVV10 gave after the learned potential's quench.", "known_error": "It was 4% from the measured density (root mean square) in 45 oxide glasses and dense films.", "g_per_cm3": 3.25}, "thermal_conductivity": {"method": "Calculated by the harmonic theory of Allen and Feldman, in r²SCAN+rVV10 without spin, by our plane-wave PAW DFT code. That relaxed the cell's atoms again at its volume, to 0.003 eV/Å, and found its force constants by perturbation theory, at 500 eV and Γ. They were interpolated to 4×4×4 wavevectors, with the long-ranged forces of the Born charges. A mode's diffusivity sums its couplings to the others by the heat flux, and we gave that sum's delta function a Gaussian's standard deviation of 1.7 meV, which is four spacings of the lower half of the modes. The modes have Bose–Einstein statistics, and the structure is frozen at every temperature. Anharmonicity, the long free paths of sound waves, any electrons' heat and a film's interfaces are left out.", "known_error": "It usually reads low, and it failed its check on films. For about 55 bulk oxide glasses at room temperature, it gave a median 0.8 of the measured value, and 0.65 to 1.1 for eight in ten. About a quarter of those were measured as diffusivities, which we multiplied by our own heat capacities. For 19 oxide and nitride films the median was 0.8 too, but that range was 0.5 to 1.6, and it predicted the changes between one laboratory's films no better than assuming none. In–Zn and In–Ga–Zn oxides read 0.45 to 0.75, and no oxide of Hf or Zr could be checked. Other temperatures are nearly unchecked, and the cold values can be much lower still, as Si₃N₄'s was at 100 K.", "at_300_k_w_per_m_k": 0.951, "along_x_y_and_z_at_300_k_w_per_m_k": [1.04, 0.931, 0.886], "by_temperature_w_per_m_k": {"100 K": 0.358, "150 K": 0.567, "200 K": 0.731, "250 K": 0.856, "300 K": 0.951, "400 K": 1.08, "500 K": 1.16, "600 K": 1.21}}, "dielectric_response": {"method": "Perturbation theory in r²SCAN+rVV10 by our DFT code, on a shifted 2×2×2 mesh, with the ions' part from the harmonic modes at Γ. One soft mode can dominate that part in a cell.", "known_error": "These weren't themselves checked against measurements. In 356 oxide cells both constants were a median 2% above those of a method in VASP, whose static constant erred by about 25% against measured oxides. That one was 1.6 to 1.8 times too high for five of nine films with much La or Zr, and only 0.4 to 0.6 of the four highest measured constants, those of Nb₂O₅, SrTa₂O₆, LaLuO₃ and a bismuth borate.", "electronic_dielectric_constant": 3.77, "static_dielectric_constant": 10.1, "mean_born_charges_e": {"B": 1.8, "La": 3.95, "N": -2.38, "O": -2.09, "Si": 3.27}}, "notes_on_the_results": {"caution": ["In this cell, as last relaxed in r²SCAN+rVV10 by our DFT code, boron has only two neighbours within 2 Å at 1 of 4 sites. The learned potential's fast quench often leaves such atoms, which a real glass needn't have. In r²SCAN+rVV10, cells with them typically have a harmonic mode at 1,800 to 2,100 cm⁻¹, which cells without them lack."]}, "run_times": ["r²SCAN+rVV10 relaxation, perturbation theory with a field and Allen–Feldman sums in our DFT code (100 atoms): 390 s on 16 vCPUs (AMD EPYC)."]}